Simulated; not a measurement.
{"formula": "TiV2Ni", "space_group": "P4mm", "property": "magnetic ground state among collinear orders", "method": {"name": "r²SCAN", "program": "dft", "known_error": "On metals of V to Ni other than oxides and halides in our tests, it told rightly whether a magnet has a net moment or is an antiferromagnet in 82 of 96, made strong magnets' net moments 14% too large on average, and gave moments to 13 of 22 that have no magnetic order. Its competing phases and elements may have used any of our builds. Put on one zero, their energies agreed within 0.13 meV per atom in nine of ten, but about one magnetic run in fifty ended in another state."}, "notes": ["The moments are spins alone, and a site's is that within a sphere whose radius is about 0.4 of its atom's shortest bond.", "A label such as V1 counts that element's sites, in the structure's order.", "Plain r²SCAN's moments in the antiferromagnetic metals that we tested were about right where the measured ones are large, but 1 to 2 μB too high where those are about 2 μB or less. Plain r²SCAN also gives moments, small or large, to many metals that have no magnetic order."], "caution": "Some of these results are doubtful; see the notes after them.", "values": {"magnetic_order": "antiferromagnetic", "kind_of_order_is_decided_in_this_method": true, "net_moment_μB_per_formula_unit": 0.0, "site_moments_μB": {"Ti": [0.22, -0.22], "V1": [1.12, -1.12]}, "list_of_orders": [{"order": "the ground state's order (spins opposed in all of the V1–V1 pairs at 3.00 Å and none at 5.90 Å)", "energy_meV_per_magnetic_atom": -22}, {"order": "spins opposed in all of the V1–V1 pairs at 3.00 Å and all at 5.90 Å", "energy_meV_per_magnetic_atom": -19.6}, {"order": "no moments", "energy_meV_per_magnetic_atom": 0}]}, "structure": {"cell": {"a": 3.013, "c": 5.915}, "sites": [["Ti", "1a", 0, 0, 0], ["V", "1a", 0, 0, 0.5016], ["V", "1b", 0.5, 0.5, 0.2691], ["Ni", "1b", 0.5, 0.5, 0.7504]], "relaxed_in": "r²SCAN", "starting_structure": "a calculated one from the Alexandria database"}, "ground_state": {"method": "r²SCAN", "program": "dft", "energy_above_hull_meV_per_atom": 75}, "notes_on_the_results": {"notes": ["By their coarse meshes of k-points, the list's energies can be several meV off.", "Spins are opposed in all of the V1–V1 pairs at 3.01 Å and in none at 4.26 Å. The spins form alternating (110) layers, 2.1 Å apart.", "This is the lowest state found from nine collinear starts. The list's distances and energies, per magnetic atom, are from rougher runs with fewer k-points, on the structure relaxed from parallel spins. With the two compared states relaxed and with the full k-points, this state lies 26 meV per magnetic atom below the state without moments. The atoms that count as magnetic here are half of the V."]}}